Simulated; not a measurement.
{"formula": "PdB2O4", "space_group": "I-42d", "property": "electronic permittivity and Born charges", "method": {"name": "HSE06 perturbation theory, with the ions held, on the structure from r²SCAN", "program": "dft", "known_error": "In our tests of HSE06 on 19 crystals without moments, the electronic permittivity was typically 2% from the measured one, and at worst 35% too low."}, "notes": ["The indices and the reflectance, at normal incidence, hold well below the gap and above the vibrations, and the polarisability is by Clausius and Mossotti's relation. A single permittivity is a mean over directions, and the single index and the reflectance follow from the mean electronic permittivity. The principal indices are listed lowest first, and the birefringence is their spread.", "Tensors have x along a and y in the plane of a and b, and a Born tensor is that of the atom at its site's listed position, with a row for each direction of the field. An element's sites are numbered in the structure's order.", "The structure's stability wasn't tested in HSE06.", "The remaining notes are on the crystal's structure and ground state.", "In our tests on compounds of Rh, Ir, Pd, Pt or Au with oxygen or a halogen, the gap in r²SCAN was typically 30 to 50% narrower than HSE06's, which may itself be too wide."], "caution": "Some of these results are doubtful; see the notes after them.", "values": {"electronic_permittivity": 3.66, "refractive_index": 1.91, "principal_refractive_indices": [1.889, 1.925, 1.925], "birefringence": 0.036, "reflectance_below_the_gap": 0.098, "electronic_polarisability_Å3_per_formula_unit": 7.29, "electronic_permittivity_tensor": [[3.71, 0, 0], [0, 3.71, 0], [0, 0, 3.57]], "born_charges_e": [{"site": "Pd1", "mean": 1.91, "tensor": [[2.56, 0.02, 0], [-0.02, 2.56, 0], [0, 0, 0.62]]}, {"site": "Pd2", "mean": 1.83, "tensor": [[2.39, 0, 0], [0, 0.73, -0.4], [0, -0.42, 2.38]]}, {"site": "B1", "mean": 2.56, "tensor": [[2.42, 0, 0], [0, 2.58, 0.64], [0, -0.11, 2.69]]}, {"site": "B2", "mean": 2.54, "tensor": [[2.95, -0.35, 0.03], [0.46, 2.25, 0.31], [0.06, -0.14, 2.42]]}, {"site": "O1", "mean": -1.76, "tensor": [[-2.06, 0, 0], [0, -2.24, 0.47], [0, 0.33, -0.99]]}, {"site": "O2", "mean": -1.65, "tensor": [[-2.22, 0, 0], [0, -1.19, -0.71], [0, -0.54, -1.56]]}, {"site": "O3", "mean": -1.81, "tensor": [[-1.65, 0.06, -0.62], [-0.01, -2.09, 0.09], [-0.62, 0.22, -1.68]]}, {"site": "O4", "mean": -1.7, "tensor": [[-1.65, 0.31, -0.05], [0.52, -1.28, -0.31], [-0.06, -0.02, -2.16]]}]}, "structure": {"cell": {"a": 11.685, "c": 5.709}, "sites": [["Pd", "4a", 0, 0, 0], ["Pd", "8d", 0.4196, 0.25, 0.125], ["B", "8d", 0.9992, 0.25, 0.125], ["B", "16e", 0.1483, 0.6846, 0.4465], ["O", "8d", 0.2487, 0.25, 0.125], ["O", "8d", 0.5893, 0.25, 0.125], ["O", "16e", 0.0698, 0.6625, 0.248], ["O", "16e", 0.0736, 0.1872, 0.2913]], "relaxed_in": "r²SCAN", "starting_structure": "a measured one from the Crystallography Open Database"}, "ground_state": {"method": "r²SCAN", "program": "dft", "energy_above_hull_meV_per_atom": 0, "magnetic_order": "none"}, "notes_on_the_results": {"notes": ["Where the gap without exact exchange is narrow or closed, as it is here, HSE06's electronic permittivity can be far off."]}, "run_times": {"this_property": ["HSE06 single point (42 atoms, 24 k-points): 65 s on 16 vCPUs (AMD EPYC).", "HSE06 DFPT permittivity and Born charges with their ground state (42 atoms, 24 k-points): 17 min on 32 vCPUs (AMD EPYC).", "Together these used 9.6 vCPU-hours."]}}